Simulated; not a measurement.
{"formula": "HfTiO4", "space_group": "I-4m2", "property": "orbital make-up of the electronic states", "method": {"name": "r²SCAN, with Löwdin's projections of the states", "program": "our DFT code", "known_error": "In our tests on 61 crystals, our DFT code and VASP agreed within 0.05 eV on a centre and 1 point on a share nine times in ten, but another choice of orbitals often changes a share by 10 to 60% of itself, and typically moves a centre by 0.1 eV, or by 0.3 for an early metal's d and 0.7 for a metal's p."}, "notes": ["Our DFT code projects the states on free atoms' orbitals, made orthogonal by Löwdin's method, and our own script averages over energy, so counts and shares are approximate.", "A shell's centre is the mean energy of the middle 80% of its filled states, over all its element's atoms, and its marks are the means around their 10% and 90% points. Its count includes its share of the bonds, so a formally empty shell has one too.", "What a shell has below the lowest energy that is counted, as in the 2s bands of N, O and F, is left out, so its count can be short.", "Energies are from the valence-band top, and states are counted down to −12 eV. A shell may have gaps between its marks, so its centre is a mean and needn't be a level. Weight in a distant band can pull a mark far out, and the centre too.", "The shares of the highest filled and the lowest empty state are means over any states that are degenerate with them. Those within 0.3 eV can differ, since a flatter band nearby can outweigh that state.", "The rest of the states lies in shells that aren't named, such as most elements' outer s, or in no orbital, as between the atoms. Most metals' empty p shells aren't projected on, so their neighbours' counts and shares take in part of that weight.", "These states are calculated without spin–orbit coupling, which would split Hf 5d.", "The remaining notes are on the crystal's structure and ground state.", "The gap in r²SCAN is typically 20 to 30% too narrow, by our tests."], "structure": {"cell": {"a": 3.889, "c": 10.081}, "sites": [["Hf", "2a", 0, 0, 0], ["Ti", "2c", 0, 0.5, 0.25], ["O", "4e", 0, 0, 0.2131], ["O", "4f", 0, 0.5, 0.0546]], "relaxed_in": "r²SCAN", "starting_structure": "a calculated one from the Open Quantum Materials Database"}, "values": {"filled_shells": {"Hf 5d": {"electrons_per_atom": 1.7, "centre_eV": -3.5, "lower_mark_eV": -4.7, "upper_mark_eV": -1.6}, "Ti 3d": {"electrons_per_atom": 1.9, "centre_eV": -3.19, "lower_mark_eV": -4.5, "upper_mark_eV": -1.5}, "O 2p": {"electrons_per_atom": 4.9, "centre_eV": -2.38, "lower_mark_eV": -4.4, "upper_mark_eV": -0.6}}, "shares_within_0.3_eV_of_the_valence_band_top_percent": {"O 2p": 95, "Hf 5d": 4, "the rest": 1}, "shares_within_0.3_eV_of_the_conduction_band_bottom_percent": {"Ti 3d": 95, "O 2p": 4, "Hf 5d": 1}, "shares_of_the_highest_filled_state_percent": {"O 2p": 95, "Hf 5d": 4, "the rest": 1}, "shares_of_the_lowest_empty_state_percent": {"Ti 3d": 97, "Hf 5d": 3}}, "ground_state": {"method": "r²SCAN", "program": "our DFT code", "energy_above_hull_meV_per_atom": 46, "magnetic_order": "none"}, "notes_on_the_results": {"notes": ["The remaining notes are on the crystal's structure and ground state.", "Another structure of this formula, one from the Materials Project in space group P1, lies 17 meV per atom below the crystal."]}, "run_times": {"this_property": ["Our DFT code, r²SCAN single point with density of states (6 atoms, 7×7×7 k-mesh, 15×15×15 k-mesh for the density of states): 21 s on 4 vCPUs (AMD EPYC)."]}}